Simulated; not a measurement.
{"formula": "BaSrTeS", "space_group": "R3m", "property": "spin–orbit splittings at the band edges", "method": {"name": "r²SCAN with spin–orbit coupling", "program": "dft", "known_error": "In our tests on 11 semiconductors with no atom heavier than tellurium, r²SCAN's split-off energies were typically 5% under the measured ones (in Carrier and Wei, arXiv:cond-mat/0403409), while its gaps are usually too narrow, and its spin splittings have had only one test against measurement (Sakano et al., arXiv:1205.3005)."}, "notes": ["The bands, and so the gap, were made self-consistent with spin–orbit coupling, with no atom moved.", "Coordinates of k are in the reciprocal axes of the conventional cell.", "The remaining notes are on the crystal's structure and ground state.", "The gap in r²SCAN+rVV10 is typically 20 to 30% too narrow, by our tests.", "With spin–orbit coupling a gap in r²SCAN+rVV10 is usually too narrow, so it needn't be nearer the real one than the gap without."], "caution": "Some of these results are doubtful; see the notes after them.", "structure": {"cell": {"a": 4.596, "c": 22.72}, "sites": [["Ba", "3a", 0, 0, 0], ["Sr", "3a", 0, 0, 0.4846], ["Te", "3a", 0, 0, 0.2372], ["S", "3a", 0, 0, 0.7459]], "relaxed_in": "r²SCAN+rVV10", "starting_structure": "a calculated one from the Alexandria database"}, "values": {"r²SCAN_gap_without_the_coupling_eV": 1.95, "r²SCAN_gap_with_the_coupling_eV": 1.72, "valence_top_at": "Γ", "conduction_bottom_at": "zone-boundary point k = (0, 0.5, 1)", "valence_spin_splitting_meV": 0, "valence_spin_splitting_coefficient_α_eV_Å": "under 0.05", "conduction_spin_splitting_meV": 0, "conduction_spin_splitting_coefficient_α_eV_Å": "under 0.05"}, "ground_state": {"method": "r²SCAN+rVV10", "program": "dft", "energy_above_hull_meV_per_atom": 75, "magnetic_order": "none"}, "notes_on_the_results": {"notes": ["Without the coupling, the valence edge at Γ has three levels within 384 meV. With it, the second pair of levels there lies 261 meV lower than the first, and the third 837 meV lower. The closest fit to one threefold level has a split-off energy of 624 meV. That doesn't count as a value, since levels so far apart may be unrelated, and fit by chance.", "Without the coupling, the conduction edge isn't a threefold level that lies clear of the other bands, so it gets no split-off energy.", "Spins at the valence edge: the band's two branches lie within 1 meV of each other. Near Γ they have no splitting that is linear in k, or one with a coefficient under 0.05 eV Å.", "Spins at the conduction edge: the band's two branches lie within 1 meV of each other. Near the zone-boundary point k = (0, 0.5, 1) they have no splitting that is linear in k, or one with a coefficient under 0.05 eV Å. The fit gives about 0.011, which is too small to be resolved here."]}, "run_times": {"this_property": ["r²SCAN single point, 2 runs (4 atoms): 6 s (64 k-points) and 11 s (256 k-points) on 4 vCPUs (AMD EPYC).", "r²SCAN single point with band energies, 2 runs (4 atoms, 64 k-points): 6 s (bands at 9 k-points) and 7 s (bands at 48 k-points) on 4 vCPUs (AMD EPYC).", "r²SCAN+SOC single point with band energies (4 atoms, 64 k-points, with a search for the band edges over many further k-points): 11 s on 16 vCPUs (AMD EPYC).", "Together these used 4.9 vCPU-minutes."]}}